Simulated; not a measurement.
{"formula": "Li5US5", "space_group": "C2/m", "property": "band gap", "method": {"name": "HSE06, without phonons or spin–orbit coupling", "program": "dft", "known_error": "We have no test on such magnets, and in our tests on four magnetic dioxides of actinides HSE06 missed the measured gap by 0.3 eV on average."}, "notes": ["Whether the gap is direct is judged in the zone of the magnetic cell, which is twice as large as the crystal's primitive cell and folds its bands.", "Spin–orbit coupling, which is left out, splits a partly filled f shell, and may change this gap markedly.", "The remaining notes are on the crystal's structure and ground state.", "A partly filled 5f shell has several states in r²SCAN, and a calculation can end in one that is up to 0.1 eV per atom above the lowest, with another gap and another ranking of the magnetic orders.", "The ground state's moments on uranium are the spins alone, without the orbital moments that spin–orbit coupling brings. The real moments on uranium, and their order, may be quite different, or they may vanish.", "r²SCAN puts the filled 5f levels of uranium too high and the empty ones too low, so the real gap may be much wider than r²SCAN's.", "r²SCAN can choose the wrong magnetic order, or give one to a crystal that really has none."], "values": {"band_gap_eV": 2.6, "gap_type": "indirect", "least_direct_gap_eV": 2.65, "band_gap_with_spin_orbit_eV": null}, "structure": {"cell": {"a": 12.111, "b": 5.259, "c": 7.362, "beta": 109.87}, "sites": [["Li", "2a", 0, 0, 0], ["Li", "4i", 0.3054, 0, 0.177], ["Li", "4i", 0.3099, 0, 0.6334], ["U", "2c", 0, 0, 0.5], ["S", "2d", 0, 0.5, 0.5], ["S", "4i", 0.1503, 0, 0.3191], ["S", "4i", 0.1683, 0, 0.8279]], "relaxed_in": "r²SCAN", "starting_structure": "a calculated one from the Alexandria database"}, "ground_state": {"method": "r²SCAN", "program": "dft", "energy_above_hull_meV_per_atom": 29, "band_gap_eV": 1.39, "band_gap_with_spin_orbit_eV": 1.04, "magnetic_order": "antiferromagnetic"}, "notes_on_the_results": {"notes": ["HSE06 with spin–orbit coupling isn't set up here for magnets. The change that the coupling makes in r²SCAN would leave a gap of 2.25 eV, but what it does to this partly filled shell there needn't hold in HSE06."]}, "run_times": {"this_property": ["HSE06 single point with band energies, 2 runs (22 atoms, 24 k-points, bands at 4 k-points, spin-polarised): 6.0 to 8.4 min each on 32 vCPUs (AMD EPYC).", "PBEsol+U single point, 2 runs (22 atoms, 8 k-points, spin-polarised): 13 to 21 s each on 4 vCPUs (AMD EPYC).", "PBEsol+U search for the lowest filling of the orbitals (22 atoms, 8 k-points, spin-polarised, light settings): 21 s on 4 vCPUs (AMD EPYC).", "Together these used 7.8 vCPU-hours."]}}